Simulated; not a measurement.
{"formula": "Na5I4Br", "space_group": "I4/mmm", "property": "refractive index and optical absorption", "method": {"name": "r²SCAN with spin–orbit coupling, by independent particles, with the shift that would give HSE06's gap without the coupling, and without excitons, local fields or phonons", "program": "dft", "known_error": "In our tests it missed 15 measured gaps of compounds of Tl, Pb or Bi by 0.4 eV on average, mostly too low, and eight refractive indices were 4% too high."}, "notes": ["Each transition is smeared by 0.1 eV, which limits how well an onset is placed.", "The onsets rest on HSE06's gap, which is too narrow in such halides, and leave out excitons, which lower a real edge and so take back part of that error. In our tests on five, that gap lay from 1.5 eV under the measured edge of absorption to 0.3 above it.", "The remaining notes are on the crystal's structure and ground state.", "The gap of a halide in r²SCAN+rVV10 is typically 25 to 35% too narrow, by our tests.", "With spin–orbit coupling a gap in r²SCAN+rVV10 is usually too narrow, so it needn't be nearer the real one than the gap without."], "structure": {"cell": {"a": 4.467, "c": 31.474}, "sites": [["Na", "2a", 0, 0, 0], ["Na", "4e", 0, 0, 0.2001], ["Na", "4e", 0, 0, 0.4057], ["I", "4e", 0, 0, 0.0981], ["I", "4e", 0, 0, 0.3017], ["Br", "2b", 0, 0, 0.5]], "relaxed_in": "r²SCAN+rVV10", "starting_structure": "a calculated one from the Alexandria database"}, "values": {"refractive_index_at_long_wavelengths": 1.82, "electronic_permittivity": 3.31, "refractive_index_at_589_nm": 1.87, "refractive_index_at_589_nm_by_polarisation": {"across c": 1.87, "along c": 1.86}, "birefringence_at_long_wavelengths": 0.001, "birefringence_at_589_nm": 0.001, "abbe_number": 26, "onset_of_direct_absorption_at_1_per_μm_eV": 4.5, "onset_above_band_gap_eV": 0.06, "onset_of_direct_absorption_at_10_per_μm_eV": 5.75, "direct_absorption_at_589_nm_per_μm": 0, "efficiency_of_an_ideal_solar_cell_0.5_μm_thick_by_direct_absorption_percent": 0.0}, "ground_state": {"method": "r²SCAN+rVV10", "program": "dft", "energy_above_hull_meV_per_atom": 11, "magnetic_order": "none"}, "notes_on_the_results": {"notes": ["Every transition is moved up by 0.27 eV, which without the coupling would make the least direct gap 4.77 eV, as in HSE06. The coupling narrows r²SCAN's least direct gap by 0.33 eV, to 4.17 eV, which the shift makes 4.44 eV. It narrows r²SCAN's band gap by 0.33 eV, and the same change turns the 4.77 eV in HSE06 into 4.44 eV.", "The polarisations' onsets lie close together: their spread, from where one reaches 1 per μm to where all do, is 0.02 eV.", "Up to 11 eV, the mean ε₂, smoothed by 0.1 eV, has a peak of 7.9 at 7.1 eV.", "Without the coupling, by the same functional and shift, absorption would reach 1 per μm at 4.80 eV, which is 0.03 eV above its band gap of 4.77 eV; the index at 589 nm would be 1.86; the Abbe number would be 26.6; a film's efficiency would be 0.0%."]}, "run_times": {"this_property": ["r²SCAN single point, 2 runs (10 atoms): 5 s (25 k-points) and 8 s (144 k-points) on 4 vCPUs.", "r²SCAN single point with band energies, 4 runs (10 atoms, 25 k-points): from 5 s (bands at 4 k-points) to 11 s (bands at 49 k-points) on 4 vCPUs (AMD EPYC), summing to 29 s.", "HSE06 single point with band energies (10 atoms, 25 k-points, bands at 2 k-points): 13 s on 16 vCPUs (AMD EPYC).", "r²SCAN+SOC single point with band energies (10 atoms, 25 k-points, with a search for the band edges over many further k-points): 9 s on 16 vCPUs (AMD EPYC).", "r²SCAN+SOC single point with independent-particle optics (10 atoms, 81 k-points, 5,184-point k-mesh for the optics, 230 bands): 8.5 min on 16 vCPUs (AMD EPYC).", "r²SCAN single point with independent-particle optics (10 atoms, 81 k-points, 5,184-point k-mesh for the optics, 115 bands): 69 s on 16 vCPUs (AMD EPYC).", "r²SCAN single point with independent-particle optics (10 atoms, 49 k-points, 115 bands, k·p interpolation between the k-points): 72 s on 4 vCPUs (AMD EPYC).", "Together these used 2.8 vCPU-hours."]}}